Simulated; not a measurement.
{"formula": "Rb3Nb2S11", "space_group": "P2_1/c", "property": "relaxed structure and formation energy", "method": {"name": "r²SCAN+rVV10", "program": "dft"}, "notes": ["A learned potential took the relaxation's first steps, and DFT finished it. No distortion of lower symmetry was looked for, except any that an order of spins or orbitals brings, so the crystal may be unstable against one.", "The hull is built from a list of measured and predicted phases of these elements, in the same method. Most of those were relaxed by a learned potential and then loosely by DFT, which in a few left the potential's cell as it was.", "In our tests the cohesive energies of 22 transition metals missed by 0.4 eV per atom on average, and a compound carries its elements' errors in proportion.", "A label such as Rb1 counts that element's sites, in the structure's order.", "The formation energy is relative to bcc Rb, bcc Nb and orthorhombic S₈.", "The gap in r²SCAN+rVV10 is typically 20 to 30% too narrow, by our tests."], "structure": {"cell": {"a": 11.738, "b": 7.973, "c": 19.13, "beta": 104.83}, "sites": [["Rb", "4e", 0.0051, 0.1707, 0.3414], ["Rb", "4e", 0.2313, 0.1839, 0.1159], ["Rb", "4e", 0.4548, 0.148, 0.356], ["Nb", "4e", 0.1994, 0.7316, 0.995], ["Nb", "4e", 0.2873, 0.6344, 0.3357], ["S", "4e", 0.0038, 0.1254, 0.5151], ["S", "4e", 0.0796, 0.5126, 0.4529], ["S", "4e", 0.1023, 0.7268, 0.8382], ["S", "4e", 0.2002, 0.6069, 0.7763], ["S", "4e", 0.2247, 0.081, 0.762], ["S", "4e", 0.2583, 0.0536, 0.4712], ["S", "4e", 0.2548, 0.0059, 0.9497], ["S", "4e", 0.2623, 0.7359, 0.6137], ["S", "4e", 0.3752, 0.6359, 0.9603], ["S", "4e", 0.4771, 0.7137, 0.3127], ["S", "4e", 0.4885, 0.5618, 0.4027]], "relaxed_in": "r²SCAN+rVV10", "before_relaxation": {"source": "a measured one from the Crystallography Open Database", "space_group": "P2_1/c", "cell": {"a": 11.793, "b": 8.013, "c": 19.142, "beta": 103.97}, "sites": [["Rb", "4e", 0.0028, 0.1722, 0.3419], ["Rb", "4e", 0.2268, 0.1761, 0.1149], ["Rb", "4e", 0.4635, 0.1547, 0.3581], ["Nb", "4e", 0.1983, 0.7296, 0.9916], ["Nb", "4e", 0.2927, 0.6435, 0.3337], ["S", "4e", 0.004, 0.1242, 0.5163], ["S", "4e", 0.0827, 0.5152, 0.4497], ["S", "4e", 0.1066, 0.7217, 0.8353], ["S", "4e", 0.2065, 0.5986, 0.7752], ["S", "4e", 0.2345, 0.0674, 0.7592], ["S", "4e", 0.2553, 0.0563, 0.4695], ["S", "4e", 0.257, 0.0007, 0.946], ["S", "4e", 0.2586, 0.7389, 0.6078], ["S", "4e", 0.3735, 0.6293, 0.9577], ["S", "4e", 0.4826, 0.7261, 0.3127], ["S", "4e", 0.4908, 0.5691, 0.4007]]}}, "values": {"formation_energy_eV_per_atom": -1.008, "energy_above_hull_meV_per_atom": 0, "cohesive_energy_eV_per_atom": 4.13, "band_gap_eV": 1.7, "gap_is_direct": false, "least_direct_gap_eV": 1.72, "density_g_per_cm3": 3.05, "volume_Å3_per_atom": 27.04, "magnetic_order": "none", "dimensions_of_bonding": 3, "is_polar": false, "nearest_neighbours_Å": {"S–S": 2.08, "Nb–S": 2.22, "Rb–S": 3.24}, "neighbours": {"Rb1": "11 S at 3.35 to 3.86 Å [1 more S at 4.05 Å]", "Rb2": "10 S at 3.24 to 3.94 Å [1 more S at 4.29 Å]", "Rb3": "9 S at 3.31 to 3.65 Å [2 more S at 4.30 to 4.38 Å]", "Nb1 and Nb2": "7 S (6 at 2.22 to 2.56 and 1 at 2.92 to 2.97 Å)", "S1, S2, S6 and S10": "1 S at 2.08 to 2.09 Å, 1 Nb at 2.45 to 2.49 Å (S–S–Nb 65 to 109°) and 3 Rb at 3.24 to 3.80 Å", "S3 and S9": "1 S at 2.08 to 2.09 Å, 2 Nb (1 at 2.45 and 1 at 2.92 to 2.97 Å) and 2 Rb at 3.31 to 3.57 Å", "S4": "1 S at 2.08 Å, 1 Nb at 2.45 Å (S–S–Nb 65°) and 4 Rb at 3.35 to 3.94 Å", "S5": "1 Nb at 2.22 Å and 4 Rb at 3.38 to 3.86 Å", "S7": "1 S at 2.08 Å, 2 Nb at 2.50 and 2.56 Å and 1 Rb at 3.56 Å", "S8": "1 Nb at 2.22 Å and 3 Rb (1 at 3.35, 1 at 3.37 and 1 at 3.54 Å)", "S11": "1 S at 2.08 Å, 1 Nb at 2.45 Å (S–S–Nb 65°) and 2 Rb at 3.42 and 3.53 Å"}, "shortest_distances_of_other_pairs_Å": {"Nb–Nb": 3.62}, "lowest_mixture_of_other_formulas": [{"formula": "Rb4Nb2S11", "space_group": "Pca2_1", "share_of_atoms": 0.607, "formation_energy_eV_per_atom": -1.097, "structure_is_by_analogy": true}, {"formula": "RbNbS6", "space_group": "Cc", "share_of_atoms": 0.357, "formation_energy_eV_per_atom": -0.839, "structure_is_by_analogy": true}, {"formula": "NbS3", "space_group": "P2_1/m", "share_of_atoms": 0.036, "formation_energy_eV_per_atom": -0.973, "structure_is_from": "the Materials Project"}], "energy_above_that_mixture_meV_per_atom": -7}, "measured": ["Measured at an unlisted temperature: a = 11.793 Å, b = 8.013 Å, c = 19.142 Å and β = 103.97° (Bensch and Dürichen, Zeitschrift für anorganische und allgemeine Chemie 622, 1963, 1996; COD 1535160). The relaxed volume is 1.4% smaller. In the measured cell, the relaxed fractional coordinates put every atom within 0.18 Å of its measured place.", "Measured: volume 27.43 Å³/atom (diffraction)."], "notes_on_the_results": {"notes": ["Its formula gives only the ratio of its atoms. Judged by their distances, some form S2 groups.", "Through its 7 S, each Nb shares a face with 1 Nb. That count leaves out Rb.", "Another structure of this formula, one built by analogy with a form of K₃Nb₂S₁₁, in space group C2/c, lies 3 meV per atom below the crystal, which counts as a tie, and has nearly the same volume.", "The relaxed crystal is itself among the listed phases, one from the Materials Project, and the Materials Project or the COD lists a sample in its space group.", "No moments survive from a start with parallel spins.", "The band gap is indirect, from Γ to a point near k = (0.49, 0.18, 0.02). The least direct gap lies at Γ. Here k is in the reciprocal axes of the conventional cell."], "on_the_method": {"known_error": "On compounds with a large volume per atom in our tests, it missed measured formation enthalpies by 0.06 eV per atom and volumes by 1.7% on average. Its competing phases and elements may have used any of our builds. Put on one zero, their energies agreed within 0.13 meV per atom in nine of ten, but about one magnetic run in fifty ended in another state."}}, "run_times": {"relaxation_and_ground_state": ["The learned potential PET-MAD, first guess at the structure, which DFT may not use (64 atoms): 14 s on 4 vCPUs (AMD EPYC).", "r²SCAN+rVV10 single point, 2 runs (64 atoms): 22 s (9 k-points, spin-polarised) and 25 s (32 k-points) on 16 vCPUs (AMD EPYC).", "r²SCAN+rVV10 relaxation (64 atoms, 9 k-points, 8 steps): 31 s on 16 vCPUs (AMD EPYC).", "r²SCAN+rVV10 single point with band energies, 3 runs (64 atoms, 9 k-points): from 27 s (bands at 15 k-points) to 39 s (bands at 33 k-points) on 16 vCPUs (AMD EPYC), summing to 94 s.", "Together these used 47 vCPU-minutes."]}}